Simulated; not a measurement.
{"formula": "AgBiBr4", "space_group": "P2/m", "property": "relaxed structure and formation energy", "method": {"name": "r²SCAN+rVV10", "program": "dft", "known_error": "On layered crystals in our tests, it missed measured formation enthalpies by 0.08 eV per atom and volumes by 1.9% on average. Its competing phases and elements may have used any of our builds. Put on one zero, their energies agreed within 0.13 meV per atom in nine of ten, but about one magnetic run in fifty ended in another state."}, "notes": ["The values with spin–orbit coupling rest on a further run, with no atom moved. All the others leave it out. In our tests on four compounds of Pb, formation energies lay 0.12 eV per atom below measured enthalpies on average without the coupling, and 0.03 below with it.", "The hull is built from a list of measured and predicted phases of these elements, in the same method. Most of those were relaxed by a learned potential and then loosely by DFT, which in a few left the potential's cell as it was.", "In our tests the cohesive energies of 22 transition metals missed by 0.4 eV per atom on average, and a compound carries its elements' errors in proportion.", "Without spin–orbit coupling, which lowers free atoms of Tl, Pb, Bi and Po, the cohesive energy is too high.", "A label such as Br1 counts that element's sites, in the structure's order.", "The formation energy is relative to fcc Ag, rhombohedral Bi and solid Br₂.", "Our list of phases has no other structure of this formula, so none was compared.", "r²SCAN+rVV10 puts Cu's and Ag's filled d levels too high, so such a compound's gap is typically 1 to 2 eV too narrow, and can close.", "With spin–orbit coupling a gap in r²SCAN+rVV10 is usually too narrow, so it needn't be nearer the real one than the gap without."], "values": {"formation_energy_eV_per_atom": -0.672, "energy_above_hull_meV_per_atom": 16, "cohesive_energy_eV_per_atom": 2.61, "band_gap_eV": 1.67, "gap_is_direct": false, "least_direct_gap_eV": 1.73, "density_g_per_cm3": 5.67, "volume_Å3_per_atom": 31.04, "magnetic_order": "none", "formation_energy_with_spin_orbit_eV_per_atom": -0.608, "band_gap_with_spin_orbit_eV": 1.12, "least_direct_gap_with_spin_orbit_eV": 1.15, "dimensions_of_bonding": 2, "is_polar": false, "nearest_neighbours_Å": {"Ag–Br": 2.83, "Bi–Br": 2.84}, "neighbours": {"Ag": "6 Br (4 at 2.83 and 2 at 3.03 Å) [AgBr₆ octahedron, angles 86 to 94°]", "Bi": "6 Br (2 at 2.84 and 4 at 2.90 Å) [BiBr₆ octahedron]", "Br1": "2 Bi at 2.90 Å and 1 Ag at 3.03 Å", "Br2": "2 Ag at 2.83 Å and 1 Bi at 2.84 Å"}, "lowest_mixture_of_other_formulas": [{"formula": "BiBr3", "space_group": "C2/m", "share_of_atoms": 0.667, "formation_energy_eV_per_atom": -0.814, "structure_is_from": "the Materials Project"}, {"formula": "AgBr", "space_group": "Fm-3m", "share_of_atoms": 0.333, "formation_energy_eV_per_atom": -0.436, "structure_is_from": "the Materials Project"}], "energy_above_that_mixture_meV_per_atom": 16}, "structure": {"cell": {"a": 6.743, "b": 4.128, "c": 7.175, "beta": 111.14}, "sites": [["Ag", "1a", 0, 0, 0], ["Bi", "1f", 0, 0.5, 0.5], ["Br", "2m", 0.2732, 0, 0.7449], ["Br", "2n", 0.2419, 0.5, 0.2474]], "relaxed_in": "r²SCAN+rVV10", "before_relaxation": {"source": "a calculated one from the Alexandria database", "space_group": "P2/m", "cell": {"a": 7.382, "b": 4.185, "c": 7.533, "beta": 110.16}, "sites": [["Ag", "1a", 0, 0, 0], ["Bi", "1f", 0, 0.5, 0.5], ["Br", "2m", 0.2519, 0, 0.7256], ["Br", "2n", 0.2082, 0.5, 0.2403]]}}, "notes_on_the_results": {"notes": ["DFT reaches this structure both by itself and after a learned potential has taken the relaxation's first steps. No distortion of lower symmetry was looked for, except any that an order of spins or orbitals brings, so the crystal may be unstable against one.", "Through its 6 Br, Ag shares edges with 2 Ag and 4 Bi. Through its 6 Br, Bi shares edges with 4 Ag and 2 Bi.", "The strongest bonds, judged by their lengths, form layers, and the shortest contact between those is Br–Br at 3.83 Å.", "No moments survive from a start with parallel spins.", "The band gap is indirect, from the zone-boundary point k = (0.5, 0.5, −0.5) to the zone-boundary point k = (0, 0, 0.5). The least direct gap lies at the zone-boundary point k = (0, 0, 0.5). Here k is in the reciprocal axes of the conventional cell."]}, "run_times": {"relaxation_and_ground_state": ["The learned potential PET-MAD, first guess at the structure, which DFT may not use (6 atoms): 14 s on 4 vCPUs (AMD EPYC).", "r²SCAN+rVV10 single point, 3 runs (6 atoms): from 6 s (36 k-points) to 11 s (48 k-points, spin-polarised) on 4 vCPUs (Intel Xeon), summing to 27 s.", "r²SCAN+rVV10 relaxation, 3 runs (6 atoms): from 12 s (32 k-points, 6 steps) to 17 s (48 k-points, 8 steps) on 4 vCPUs (Intel Xeon), summing to 41 s.", "r²SCAN+rVV10 relaxation (6 atoms, 210 k-points, 4 steps): 11 s on 16 vCPUs (Intel Xeon).", "r²SCAN+rVV10 single point with band energies, 2 runs (6 atoms, 54 k-points): 13 s (bands at 38 k-points) and 17 s (bands at 121 k-points) on 4 vCPUs (Intel Xeon).", "r²SCAN+rVV10+SOC single point with band energies, 2 runs (6 atoms, 36 k-points): 7 s (with a search for the band edges over many further k-points) and 11 s (bands at 12 k-points) on 16 vCPUs (Intel Xeon).", "Together these used 15 vCPU-minutes."]}}